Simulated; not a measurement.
{"formula": "SrAu9Al2", "space_group": "I4_1/amd", "property": "Bader charges", "method": {"name": "r²SCAN, with Bader's analysis of the density", "program": "our DFT code", "known_error": "In our tests on over 100 crystals, our DFT code's and VASP's mean charges of an element differed by 0.01 e in the median, and by about 0.3 e at most, in perchlorates, where our DFT code's match a calculation with all the electrons."}, "notes": ["Sites are numbered by element in the order of the structure's list, and are given only where an element's atoms differ by 0.05 e or more.", "A Bader charge is not an oxidation state: in a salt it's usually smaller, and in an alloy it also counts how the atoms share the space.", "Our own script averages the atoms' charges, and gives any maximum of the density on a bond between two like atoms of a non-metal or metalloid to those atoms.", "Electrons between the atoms, as in an electride, count as an atom's unless the density has a maximum there.", "The values leave out spin–orbit coupling."], "structure": {"origin_choice": 2, "cell": {"a": 11.241, "c": 7.186}, "sites": [["Sr", "4a", 0, 0.75, 0.125], ["Au", "4b", 0, 0.25, 0.375], ["Au", "32i", 0.1208, 0.0499, 0.1832], ["Al", "8d", 0, 0, 0.5]], "relaxed_in": "r²SCAN", "starting_structure": "a calculated one from the Alexandria database"}, "values": {"mean_charges_e": {"Sr": 1.52, "Au": -0.58, "Al": 1.86}, "charges_of_unlike_sites_e": {"Au1": -0.45, "Au2": -0.6}, "mean_basin_volumes_Å3": {"Sr": 18.8, "Au": 21.5, "Al": 7.2}}, "ground_state": {"method": "r²SCAN", "program": "our DFT code", "energy_above_hull_meV_per_atom": 21, "magnetic_order": "none"}, "run_times": {"this_property": ["Our DFT code, r²SCAN single point with Bader charges (24 atoms, 256 k-points): 27 s on 16 vCPUs (AMD EPYC)."]}}